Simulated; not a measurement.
{"formula": "GdSn2", "space_group": "Cmcm", "property": "phonon-limited electrical resistivity", "method": {"name": "Harmonic phonons and their coupling to each spin's electrons by linear response in PBEsol, without spin–orbit coupling, and then the Boltzmann equation with the spins held in the ground state's order, whose result our own script scales to the converged plasma energies", "program": "dft", "known_error": "It leaves out magnons and disorder of the spins, and in our tests it gave 0.24 to 0.79 times the measured resistivities of seven magnets that are ordered at 300 K, and Fe's current a polarisation of 21%, against 77% measured in a film (arXiv:2412.20531), but no crystal in those tests has f electrons among its bands."}, "notes": ["The mesh of phonons stands for a supercell 11 Å wide.", "The resistivity that is given without an axis is the inverse of the conductivity's mean over directions, any mean free path is a mean too, and each plasma energy a root mean square.", "Magnons and disorder of the spins are left out. They add to the resistivity and mix the two spins' currents, the more so the nearer the ordering temperature is, which isn't calculated here. PBEsol treats the f electrons of Gd as ordinary band electrons, which is wrong where they are nearly localised.", "A magnet's phonons are interpolated plainly, with no correction from the mesh for the Fermi surface, which can put λ a fifth or more off.", "These numbers are for spins that are held in order, which can itself make directions differ. If the real crystal orders only below 300 K, or not at all, then at 300 K its current isn't polarised, and any disordered moments may scatter more than the phonons do.", "It's in PBEsol since we don't run r²SCAN's linear response on magnets.", "The remaining notes are on the crystal's structure and ground state.", "r²SCAN can choose the wrong magnetic order in a metal."], "caution": "Some of these results are doubtful; see the notes after them.", "structure": {"cell": {"a": 4.433, "b": 16.679, "c": 4.35}, "sites": [["Gd", "4c", 0, 0.1006, 0.25], ["Sn", "4c", 0, 0.4397, 0.25], ["Sn", "4c", 0, 0.7488, 0.25]], "relaxed_in": "r²SCAN", "starting_structure": "a calculated one from the Materials Project"}, "values": {"resistivity_300K_microohm_cm": 28, "principal_resistivity_300K_microohm_cm": [22, 30, 36], "current_weighted_mean_free_path_300K_nm": 7.4, "size_of_the_currents_spin_polarisation_percent": 0, "carriers_by_spin": {"each": {"plasma_energy_eV": 2.8, "states_at_fermi_level_per_eV_per_atom": 0.24, "electron_phonon_coupling_lambda": 0.37, "transport_electron_phonon_coupling": 0.38}}}, "ground_state": {"method": "r²SCAN", "program": "dft", "energy_above_hull_meV_per_atom": 0, "magnetic_order": "antiferromagnetic"}, "notes_on_the_results": {"notes": ["The values aren't for the structure given, but for the one to which it relaxes again in PBEsol, where its volume is 4.3% smaller and its cell's proportions change by 3%. The moments within its atoms' spheres are 2% below the ground state's.", "The two spins conduct alike along every direction, so the current isn't polarised.", "Any mean free path isn't scaled to the converged plasma energies, and its convergence wasn't checked. With an eighth of the points on the mesh for the Fermi surface, the resistivity differs by up to 2%. For any spin that carries much of the current, the full mesh's density of states is within 3% of the converged one. The phonons' own mesh wasn't refined. At q = (0, 0, 0.5), q = (0, 1, 0), q = (0.25, 0.75, 0.25), q = (0.25, 0.75, −0.25), q = (0.5, 0.5, 0) and q = (−0.25, 0.25, 0.25) in the reciprocal axes of the cell that is given, where a distortion would double the magnetic cell, the phonons are merely interpolated, so an instability there could be missed.", "The remaining notes are on the crystal's structure and ground state.", "Learned potentials relaxed some other structures of this formula and put them higher, and DFT didn't calculate them, so one may still be lower."]}, "run_times": {"this_property": ["PBEsol single point (12 atoms, 32 k-points, spin-polarised): 23 s on 4 vCPUs (Intel Xeon).", "PBEsol single point (12 atoms, 320 k-points, spin-polarised): 15 s on 16 vCPUs (AMD EPYC).", "PBEsol relaxation (12 atoms, 144 k-points, spin-polarised, 6 steps): 26 s on 16 vCPUs (AMD EPYC).", "PBEsol DFPT electron–phonon coupling with its ground state and Boltzmann resistivity (12 atoms, 162 k-points, 6-point q-mesh, 3,072-point fine k- and q-mesh, spin-polarised): 6.1 h on 60 vCPUs (Intel Xeon).", "Together these used 365 vCPU-hours."]}}